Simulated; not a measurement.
{"formula": "CaRh2Sb2", "space_group": "P4/nmm", "property": "Bader charges", "method": {"name": "r²SCAN, with Bader's analysis of the density", "program": "our DFT code", "known_error": "In our tests on over 100 crystals, our DFT code's and VASP's mean charges of an element differed by 0.01 e in the median, and by about 0.3 e at most, in perchlorates, where our DFT code's match a calculation with all the electrons."}, "notes": ["Sites are numbered by element in the order of the structure's list, and are given only where an element's atoms differ by 0.05 e or more.", "A Bader charge is not an oxidation state: in a salt it's usually smaller, and in an alloy it also counts how the atoms share the space.", "Our own script averages the atoms' charges, and gives any maximum of the density on a bond between two like atoms of a non-metal or metalloid to those atoms.", "Electrons between the atoms, as in an electride, count as an atom's unless the density has a maximum there.", "The values leave out spin–orbit coupling."], "caution": "The crystal's structure or ground state is in some doubt; see the notes after the results.", "values": {"mean_charges_e": {"Ca": 1.45, "Rh": -0.81, "Sb": 0.09}, "charges_of_unlike_sites_e": {"Rh1": -0.65, "Rh2": -0.98, "Sb1": 0.17, "Sb2": 0.01}, "mean_basin_volumes_Å3": {"Ca": 14.5, "Rh": 22.3, "Sb": 23.7}}, "structure": {"origin_choice": 2, "cell": {"a": 4.48, "c": 10.608}, "sites": [["Ca", "2c", 0.25, 0.25, 0.2459], ["Rh", "2a", 0.75, 0.25, 0], ["Rh", "2c", 0.25, 0.25, 0.6266], ["Sb", "2b", 0.75, 0.25, 0.5], ["Sb", "2c", 0.25, 0.25, 0.8697]], "relaxed_in": "r²SCAN", "starting_structure": "a calculated one, made by putting other elements into a structure from the Materials Project or the Crystallography Open Database and relaxing it with the learned potential PET-OMat"}, "ground_state": {"method": "r²SCAN", "program": "our DFT code", "energy_above_hull_meV_per_atom": 44, "magnetic_order": "antiferromagnetic", "kind_of_order_is_decided_in_this_method": false}, "notes_on_the_results": {"notes": ["The remaining notes are on the crystal's structure and ground state.", "The magnetic order is undecided, since the lowest states are too close to rank with confidence. DFT often gives a metal weak moments that the real one lacks, so this one's may not be real."]}, "run_times": {"this_property": ["Our DFT code, r²SCAN single point with Bader charges (20 atoms, 256 k-points, spin-polarised): 57 s on 16 vCPUs (AMD EPYC)."]}}